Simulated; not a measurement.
{"formula": "RbBa2P5O15", "space_group": "Pc", "property": "the gap, split-off energies, and Rashba and valley splittings of an insulator", "method": {"name": "a study of the band edges with spin–orbit coupling, starting from the crystal as relaxed in r²SCAN", "program": "dft", "settings": {"functional": "r2SCAN"}, "run_in": "r²SCAN with spin–orbit coupling", "as_run": ["The DFT code calculated the crystal again in r²SCAN with spin–orbit coupling, self-consistently and with no atom moved."], "in_general": "The DFT code finds the band edges self-consistently with spin–orbit coupling, on the ground state's structure. A Rashba or other linear coefficient is half the slope at which the spins' branches part, from where time reversal joins them. In r²SCAN, split-off energies lie typically 5% under the measurements in Carrier and Wei (arXiv:cond-mat/0403409). One giant Rashba splitting matches Sakano's photoemission (arXiv:1205.3005). The gaps are too narrow. The DFT code gives the levels and spins. Our own scripts take their differences and slopes, and take the crystal field out of a split-off energy by Hopfield's model."}, "notes": ["The DFT code calculated the crystal again in r²SCAN with spin–orbit coupling, self-consistently and with no atom moved."], "structure": {"cell": {"a": 8.716, "b": 7.334, "c": 13.935, "beta": 128.48}, "sites": [["Rb", "2a", 0, 0.1412, 0.0004], ["Ba", "2a", 0.1829, 0.3402, 0.3788], ["Ba", "2a", 0.5922, 0.3707, 0.2904], ["P", "2a", 0.0921, 0.3933, 0.6082], ["P", "2a", 0.3924, 0.158, 0.985], ["P", "2a", 0.4161, 0.152, 0.7836], ["P", "2a", 0.7601, 0.3456, 0.6195], ["P", "2a", 0.8058, 0.0494, 0.1866], ["O", "2a", 0.1987, 0.455, 0.1986], ["O", "2a", 0.2353, 0.2242, 0.646], ["O", "2a", 0.2953, 0.013, 0.4789], ["O", "2a", 0.3289, 0.2117, 0.8533], ["O", "2a", 0.361, 0.3239, 0.0338], ["O", "2a", 0.4242, 0.049, 0.2773], ["O", "2a", 0.5777, 0.3591, 0.4899], ["O", "2a", 0.5896, 0.2674, 0.8291], ["O", "2a", 0.621, 0.1231, 0.0555], ["O", "2a", 0.7587, 0.1634, 0.6816], ["O", "2a", 0.8112, 0.1244, 0.2882], ["O", "2a", 0.8167, 0.4961, 0.7075], ["O", "2a", 0.9364, 0.2987, 0.616], ["O", "2a", 0.979, 0.0825, 0.1922], ["O", "2a", 0.9947, 0.435, 0.4769]], "relaxed_in": "r²SCAN", "starting_structure": "a measured one from the Crystallography Open Database"}, "values": {"band_gap_with_spin–orbit_coupling_in_r²SCAN_in_eV": 6.0, "split-off_energy_of_the_valence_edge_in_r²SCAN_in_eV": null, "spin_splitting_at_the_valence_edge_in_r²SCAN_in_meV": 0, "linear_coefficient_of_the_valence_edge's_spin_splitting_in_r²SCAN_in_eV_Å": 0.02, "share_of_Rashba's_pattern_in_the_valence_edge's_spins_in_r²SCAN_in_%": 0, "share_of_the_valence_edge's_spins_on_one_axis_in_r²SCAN_in_%": null, "overall_share_of_the_valence_edge's_spins_on_one_axis_in_r²SCAN_in_%": null, "split-off_energy_of_the_conduction_edge_in_r²SCAN_in_eV": null, "spin_splitting_at_the_conduction_edge_in_r²SCAN_in_meV": 0, "linear_coefficient_of_the_conduction_edge's_spin_splitting_in_r²SCAN_in_eV_Å": 0.01, "share_of_Rashba's_pattern_in_the_conduction_edge's_spins_in_r²SCAN_in_%": 0, "share_of_the_conduction_edge's_spins_on_one_axis_in_r²SCAN_in_%": null, "overall_share_of_the_conduction_edge's_spins_on_one_axis_in_r²SCAN_in_%": null, "valley_splitting_of_the_valence_edge_in_r²SCAN_in_meV": 0}, "notes_on_the_results": {"notes": ["Band gap with the coupling: 6.00 eV, indirect, from the zone-boundary point k = (0.5, 0.5, 0) to Γ, against 6.00 eV without it. At the conduction edge's k-point the direct gap is only 35 meV wider. Here k is in the reciprocal axes of the conventional cell.", "Without the coupling, neither edge is a threefold level that lies clear of the other bands, so no split-off energy is given.", "Spins at the valence edge: the band's two branches lie within 1 meV of each other. Near the zone-boundary point k = (0.5, 0.5, 0) they have no splitting that is linear in k, or one with a coefficient under 0.05 eV Å. The fit gives about 0.018, which is too small for this tool to resolve.", "Spins at the conduction edge: the band's two branches lie within 1 meV of each other. Near Γ they have no splitting that is linear in k, or one with a coefficient under 0.05 eV Å. The fit gives about 0.007, which is too small for this tool to resolve."]}, "run_times": {"this_calculation": ["r²SCAN+SOC single point with band energies (46 atoms, 18 k-points, with a search for the band edges over many further k-points): 3.9 min on 16 vCPUs (AMD EPYC)."]}}